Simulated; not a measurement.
{"formula": "AgCuF5", "space_group": "P-1", "property": "relaxed structure and formation energy", "method": {"name": "r²SCAN+U (U = 3 eV on Cu)", "program": "dft", "known_error": "On oxides, oxysalts and halides of mono- and divalent Cu in our tests, each left out of the fit of its elements' energies, it missed measured formation enthalpies by 0.02 eV per atom on average. Its competing phases and elements may have used any of our builds. Put on one zero, their energies agreed within 0.13 meV per atom in nine of ten, but about one magnetic run in fifty ended in another state."}, "notes": ["A learned potential took the relaxation's first steps, and DFT finished it. No distortion of lower symmetry was looked for, except any that an order of spins or orbitals brings, so the crystal may be unstable against one.", "The hull is built from a list of measured and predicted phases of these elements, in the same method. Most of those were relaxed by a learned potential and then loosely by DFT, which in a few left the potential's cell as it was.", "The energies of the metals with a U, and of O₂, F₂ and Cl₂, each have a shift that is fitted to measured formation enthalpies.", "A label such as F1 counts that element's sites, in the structure's order.", "The formation energy is relative to fcc Ag, Cu's fitted energy and F₂'s fitted energy.", "Our list of phases has no other structure of this formula, so none was compared.", "Its gap is called direct or indirect in the zone of the magnetic cell, which is twice as large as the crystal's primitive cell and folds its bands.", "In our tests on five chlorides and bromides, the gap in r²SCAN with a U was up to 1.5 eV too narrow. We have tested no fluoride, whose gap may be several eV too narrow.", "r²SCAN+U can choose the wrong magnetic order, or give one to a crystal that really has none.", "Where Cu is beyond divalent, the gap and the moments can be false: r²SCAN with a U gave both to LaCuO₃, whose films are paramagnetic metals (Wang et al., arXiv:2504.07369, 2025)."], "caution": "Some of these results are doubtful; see the notes after them.", "values": {"formation_energy_eV_per_atom": -1.485, "energy_above_hull_meV_per_atom": 1, "band_gap_eV": 0.82, "gap_is_direct": false, "least_direct_gap_eV": 0.86, "density_g_per_cm3": 4.66, "volume_Å3_per_atom": 13.57, "magnetic_order": "antiferromagnetic", "kind_of_order_is_decided_in_this_method": true, "net_moment_μB_per_formula_unit": 0.0, "dimensions_of_bonding": 3, "is_polar": false, "nearest_neighbours_Å": {"Cu–F": 1.87, "Ag–F": 1.92}, "neighbours": {"Ag": "6 F (2 at 1.92, 2 at 1.98 and 2 at 2.65 Å) [AgF₄ square]", "Cu": "6 F (2 at 1.87, 2 at 1.99 and 2 at 2.07 Å) [CuF₆ octahedron, uneven bonds]", "F1": "2 Cu at 1.87 Å (180° apart)", "F2": "1 Ag at 1.92 Å and 1 Cu at 2.07 Å (Ag–F–Cu 157°)", "F3": "2 Ag at 1.98 and 2.65 Å and 1 Cu at 1.99 Å"}, "shortest_distances_of_other_pairs_Å": {"Ag–Cu": 3.55, "Ag–Ag": 3.74, "Cu–Cu": 3.74}, "lowest_mixture_of_other_formulas": [{"formula": "Ag3F8", "space_group": "P2_1/c", "share_of_atoms": 0.524, "formation_energy_eV_per_atom": -1.239, "structure_is_from": "the Materials Project"}, {"formula": "CuF2", "space_group": "P2_1/c", "share_of_atoms": 0.286, "formation_energy_eV_per_atom": -1.878, "structure_is_from": "the Materials Project"}, {"formula": "CuF3", "space_group": "R-3c", "share_of_atoms": 0.191, "formation_energy_eV_per_atom": -1.573, "structure_is_from": "our own calculations"}], "energy_above_that_mixture_meV_per_atom": 1}, "structure": {"cell": {"a": 3.74, "b": 5.386, "c": 5.17, "alpha": 95.44, "beta": 106.21, "gamma": 104.99}, "sites": [["Ag", "1a", 0, 0, 0], ["Cu", "1g", 0, 0.5, 0.5], ["F", "1h", 0.5, 0.5, 0.5], ["F", "2i", 0.0568, 0.2998, 0.8235], ["F", "2i", 0.2362, 0.84, 0.7571]], "relaxed_in": "r²SCAN+U (U = 3 eV on Cu)", "before_relaxation": {"source": "a calculated one, made by putting other elements into a structure from the Materials Project or the Crystallography Open Database and relaxing it with the learned potential PET-OMat", "space_group": "P-1", "cell": {"a": 3.826, "b": 5.319, "c": 5.376, "alpha": 94.69, "beta": 105.49, "gamma": 107.9}, "sites": [["Ag", "1a", 0, 0, 0], ["Cu", "1g", 0, 0.5, 0.5], ["F", "1h", 0.5, 0.5, 0.5], ["F", "2i", 0.015, 0.2882, 0.7808], ["F", "2i", 0.2391, 0.8231, 0.7654]]}}, "notes_on_the_results": {"notes": ["Through its 6 F, Ag shares edges with 2 Ag, and corners with 6 Cu. Through its 6 F, Cu shares corners with 6 Ag and 2 Cu (Cu–F–Cu 180°).", "Occupations of the d shells' natural orbitals, out of 1 for each spin, with U = 3 eV on Cu: Cu, majority 0.99 × 3, 0.98, 0.97 and minority 1.00, 0.99 × 2, 0.92, 0.22.", "The electrons with a U may settle in several states, and this is the lowest that a search found in this cell."]}, "run_times": {"relaxation_and_ground_state": ["The learned potential PET-MAD, first guess at the structure, which DFT may not use (7 atoms): 12 s on 4 vCPUs (AMD EPYC).", "r²SCAN+U single point (7 atoms, 96 k-points, spin-polarised): 34 s on 4 vCPUs (AMD EPYC).", "r²SCAN+U search for the lowest filling of the orbitals, 2 runs (spin-polarised, light settings): 13 s (7 atoms, 36 k-points) and 13 s (14 atoms, 18 k-points) on 4 vCPUs (AMD EPYC).", "r²SCAN+U single point, 10 runs: from 12 s (14 atoms, 36 k-points, spin-polarised, light settings) to 26 s (7 atoms, 240 k-points, spin-polarised, light settings) on 4 vCPUs (AMD EPYC), summing to 3.0 min.", "r²SCAN+U single point, 11 runs (spin-polarised): from 11 s (14 atoms, 120 k-points, light settings) to 26 s (28 atoms, 60 k-points, light settings) on 16 vCPUs (AMD EPYC), summing to 3.1 min.", "r²SCAN+U relaxation, 3 runs (spin-polarised): from 38 s (14 atoms, 245 k-points, 5 steps) to 51 s (7 atoms, 432 k-points, 17 steps) on 16 vCPUs (AMD EPYC), summing to 2.2 min.", "r²SCAN+U single point with band energies, 3 runs (14 atoms, 245 k-points, spin-polarised): from 21 s (bands at 45 k-points) to 26 s (bands at 415 k-points) on 16 vCPUs (AMD EPYC), summing to 69 s.", "Together these used 2.0 vCPU-hours."]}}